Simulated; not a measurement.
{"formula": "ZnGaAl2", "space_group": "P4/mmm", "property": "orbital make-up of the electronic states", "method": {"name": "r²SCAN, with Löwdin's projections of the states", "program": "our DFT code", "known_error": "In our tests on 61 crystals, our DFT code and VASP agreed within 0.05 eV on a centre and 1 point on a share nine times in ten, but another choice of orbitals often changes a share by 10 to 60% of itself, and typically moves a centre by 0.1 eV, or by 0.3 for an early metal's d and 0.7 for a metal's p."}, "notes": ["Our DFT code projects the states on free atoms' orbitals, made orthogonal by Löwdin's method, and our own script averages over energy, so counts and shares are approximate.", "A shell's centre is the mean energy of the middle 80% of its filled states, over all its element's atoms, and its marks are the means around their 10% and 90% points. Its count includes its share of the bonds, so a formally empty shell has one too.", "In our tests against measurement (in arXiv:1505.05245 and arXiv:2007.11150), r²SCAN put the d states of Zn and Cd 1.6 to 3.2 eV too high.", "Energies are from the Fermi level, and states are counted down to −17 eV. A shell may have gaps between its marks, so its centre is a mean and needn't be a level. Weight in a distant band can pull a mark far out, and the centre too.", "Densities of states are of both spins, and are converged to about 5%, except beside narrow peaks and in dips. Those at the Fermi level are averaged over about 0.1 eV, so beside a steep edge they take in its tail.", "The rest of the states lies in shells that aren't named, such as most elements' outer s, or in no orbital, as between the atoms. Most metals' empty p shells aren't projected on, so their neighbours' counts and shares take in part of that weight."], "values": {"filled_shells": {"Zn 3d": {"electrons_per_atom": 9.9, "centre_eV": -8.07, "lower_mark_eV": -8.5, "upper_mark_eV": -7.6}, "Ga 4s": {"electrons_per_atom": 1.2, "centre_eV": -5.62, "lower_mark_eV": -10.7, "upper_mark_eV": -1.1}, "Ga 4p": {"electrons_per_atom": 2.0, "centre_eV": -4.68, "lower_mark_eV": -9.6, "upper_mark_eV": -0.8}, "Al 3p": {"electrons_per_atom": 2.3, "centre_eV": -4.63, "lower_mark_eV": -9.3, "upper_mark_eV": -0.9}}, "states_at_the_fermi_level_per_eV_per_atom": 0.34, "mean_states_per_eV_per_atom_in_ranges_from_the_fermi_level": {"−1.5 to 0 eV": 0.31, "−0.3 to 0 eV": 0.33, "0 to 0.3 eV": 0.34, "0 to 1.5 eV": 0.36}, "shares_at_the_fermi_level_percent": {"Al 3p": 37, "Ga 4p": 20, "Ga 4s": 8, "Zn 3d": 1, "the rest": 34}, "states_at_the_fermi_level_per_eV_per_atom_of_its_element": {"Zn 3d": 0.016, "Ga 4s": 0.11, "Ga 4p": 0.27, "Al 3p": 0.25}}, "structure": {"cell": {"a": 2.856, "c": 7.772}, "sites": [["Zn", "1a", 0, 0, 0], ["Ga", "1b", 0, 0, 0.5], ["Al", "2h", 0.5, 0.5, 0.2412]], "relaxed_in": "r²SCAN", "starting_structure": "a calculated one from the Alexandria database"}, "ground_state": {"method": "r²SCAN", "program": "our DFT code", "energy_above_hull_meV_per_atom": 71, "magnetic_order": "none"}, "notes_on_the_results": {"notes": ["Within 1.5 eV of the Fermi level the density of states, per eV and atom and averaged over about 0.1 eV, is highest (0.38) at +0.80 eV. Within 1.5 eV of the Fermi level it is lowest (0.29) at −0.90 eV."]}, "run_times": {"this_property": ["Our DFT code, r²SCAN single point with density of states (4 atoms, 720 k-points, 4,761-point k-mesh for the density of states): 15 s on 4 vCPUs (AMD EPYC)."]}}